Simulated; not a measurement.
{"material": "amorphous SiZrO₄ on GaSb", "family": "amorphous insulators on silicon, germanium and other cubic channels", "design": {"channel": "GaSb", "host": "Si", "guest": "Zr", "share": 0.5, "nitrogen": 0}, "what": "one periodic stack of amorphous SiZrO₄ and GaSb(001), with two interfaces", "formula": "Ga48Zr27O120Sb40Si27", "method": "A stack is periodic, with two abrupt interfaces on GaSb(001), and has no native oxide, interlayer, hydrogen or fixed charge. Both of the channel's faces end in Ga. The insulator has just enough extra anions to take the electrons of the faces' cut bonds. The insulator was melted and quenched between the faces by the learned potential PET-MAD, with every mass set to 25 u, under restraints that keep the channel whole, its back bonds free of anions, the anions apart and the film unpolarised. Then r²SCAN relaxed it for up to about eight steps at one k-point, with the channel's inner planes held, and lined up the two sides by the potentials at their atoms. The insulator's edges are medians over 6 cells of the glass alone, which PET-MAD quenched and r²SCAN relaxed. They are from PBE0 with 1/ε∞ of exact exchange, in one snapshot of PET-MAD's zero-point and 300 K vibrations. The channel's edges are HSE06's at r²SCAN's lattice, with the valence edge raised as spin–orbit coupling raises r²SCAN's. The code is our DFT code, but for the channel's lattice and spin–orbit shift and the glass's ε∞, which are VASP's.", "check_against_measurements": {"summary": "This method failed its check, against internal photoemission from one group on 12 channels and photoemission from seven groups on silicon. Between channels, a change in the insulator's conduction edge over the channel's valence edge was 0.68 eV off (root mean square), where 0.5 was allowed and predicting no change gives 0.70. A change of insulator was 0.69 eV off for electrons, against 0.64, and 0.87 for holes, against 0.92. Without silica, both were about twice as far off as predicting no change. Against internal photoemission, the conduction edges of insulators other than silica lay 0.5 eV too low on silicon, on average, and 0.5 eV too high on germanium. Barriers for holes were 0.7 eV too high on average, and Al₂O₃'s and HfO₂'s on silicon 0.9 to 2.3 eV too high. Nine of the alloy channels weren't compared, SiGe among them. The channel's gap, which the barrier for electrons subtracts, is unchecked, as are the density, the permittivity and the bonds.", "properties": {}}, "caveats": ["The potential feels no long-range field, and it sets where the ions near the interface end up, and so the interface's dipole. Melting eight pairs again in r²SCAN moved their mean barriers by up to 0.7 eV, and the standard errors leave that out.", "A stack has a gap if r²SCAN gives it over 0.3 eV at its one k-point. The others are averaged in, and the mean is unsound if they are the majority.", "By our own rule, a cell is partly crystallised if its cations' strongest Bragg peak is over half a perfect crystal's. Glassy ones have 0.15 to 0.4 of it, and some lie between.", "The hybrid's gaps of these glasses can miss those of real films by about 2 eV either way. Silica's is 9.9 eV against a measured 8.9 (Afanas'ev and Stesmans, 2000)."], "this_stack": {"electron_barrier_ev": 2.151, "hole_barrier_ev": 4.641, "r2scan_gap_at_one_k_point_ev": 1.211}, "mean_of_all_stacks": {"electron_barrier_ev": 2.404, "hole_barrier_ev": 4.388, "percent_with_a_gap": 100.0}, "partly_crystallised": false, "strongest_bragg_peak_of_the_cations": 0.161, "mean_atom_of_the_channel_faces": {"bonds_to_insulator_anions": 1.938, "bonds_to_insulator_cations": 0.0, "bonds_along_the_face": 0.0, "share_with_under_four_bonds": 0.062}, "largest_force_left_ev_angstrom": 0.659, "quench_ps": 13.8, "structure_from_learned_potential": {"lattice_angstrom": [[12.272, 0.0, 0.0], [0.0, 12.272, 0.0], [0.0, 0.0, 34.201]], "sites_fractional": [["Ga", 0.9801, 0.9816, 0.4417], ["Ga", 0.2455, 0.2318, 0.4504], ["Ga", 0.0411, 0.5478, 0.4546], ["Ga", 0.24, 0.7344, 0.4504], ["Ga", 0.5071, 0.0308, 0.4459], ["Ga", 0.7149, 0.2256, 0.4523], ["Ga", 0.4952, 0.5083, 0.4542], ["Ga", 0.7619, 0.7813, 0.4441], ["Sb", 0.1269, 0.3816, 0.4106], ["Sb", 0.369, 0.1286, 0.4], ["Sb", 0.1271, 0.8694, 0.4033], ["Sb", 0.3758, 0.6254, 0.4046], ["Sb", 0.6149, 0.3731, 0.4076], ["Sb", 0.8675, 0.133, 0.4055], ["Sb", 0.6152, 0.8825, 0.4026], ["Sb", 0.8773, 0.6266, 0.4071], ["Ga", 0.0016, 0.2563, 0.3622], ["Ga", 0.2465, 0.9962, 0.3584], ["Ga", 0.9978, 0.748, 0.3593], ["Ga", 0.2501, 0.4989, 0.3611], ["Ga", 0.5014, 0.2529, 0.3585], ["Ga", 0.7504, 0.0024, 0.3595], ["Ga", 0.4972, 0.7483, 0.3592], ["Ga", 0.7483, 0.4975, 0.3623], ["Sb", 0.125, 0.125, 0.314], ["Sb", 0.375, 0.375, 0.314], ["Sb", 0.125, 0.625, 0.314], ["Sb", 0.375, 0.875, 0.314], ["Sb", 0.625, 0.125, 0.314], ["Sb", 0.875, 0.375, 0.314], ["Sb", 0.625, 0.625, 0.314], ["Sb", 0.875, 0.875, 0.314], ["Ga", 0.0, 0.0, 0.2691], ["Ga", 0.25, 0.25, 0.2691], ["Ga", 0.0, 0.5, 0.2691], ["Ga", 0.25, 0.75, 0.2691], ["Ga", 0.5, 0.0, 0.2691], ["Ga", 0.75, 0.25, 0.2691], ["Ga", 0.5, 0.5, 0.2691], ["Ga", 0.75, 0.75, 0.2691], ["Sb", 0.125, 0.375, 0.2243], ["Sb", 0.375, 0.125, 0.2243], ["Sb", 0.125, 0.875, 0.2243], ["Sb", 0.375, 0.625, 0.2243], ["Sb", 0.625, 0.375, 0.2243], ["Sb", 0.875, 0.125, 0.2243], ["Sb", 0.625, 0.875, 0.2243], ["Sb", 0.875, 0.625, 0.2243], ["Ga", 0.0, 0.25, 0.1794], ["Ga", 0.25, 0.0, 0.1794], ["Ga", 0.0, 0.75, 0.1794], ["Ga", 0.25, 0.5, 0.1794], ["Ga", 0.5, 0.25, 0.1794], ["Ga", 0.75, 0.0, 0.1794], ["Ga", 0.5, 0.75, 0.1794], ["Ga", 0.75, 0.5, 0.1794], ["Sb", 0.125, 0.125, 0.1346], ["Sb", 0.375, 0.375, 0.1346], ["Sb", 0.125, 0.625, 0.1346], ["Sb", 0.375, 0.875, 0.1346], ["Sb", 0.625, 0.125, 0.1346], ["Sb", 0.875, 0.375, 0.1346], ["Sb", 0.625, 0.625, 0.1346], ["Sb", 0.875, 0.875, 0.1346], ["Ga", 0.0071, 0.9938, 0.0879], ["Ga", 0.2504, 0.2501, 0.0891], ["Ga", 0.0064, 0.4991, 0.0904], ["Ga", 0.2466, 0.7518, 0.0878], ["Ga", 0.4994, 0.0033, 0.0887], ["Ga", 0.7537, 0.2449, 0.0934], ["Ga", 0.4934, 0.5077, 0.0901], ["Ga", 0.7455, 0.7527, 0.0893], ["Sb", 0.1391, 0.3877, 0.045], ["Sb", 0.3674, 0.1174, 0.0415], ["Sb", 0.1148, 0.8573, 0.0402], ["Sb", 0.378, 0.635, 0.0412], ["Sb", 0.6281, 0.3741, 0.0541], ["Sb", 0.8762, 0.1265, 0.0496], ["Sb", 0.6238, 0.8826, 0.043], ["Sb", 0.8787, 0.6255, 0.0488], ["Ga", 0.0209, 0.24, 0.0115], ["Ga", 0.2625, 0.9599, 0.9986], ["Ga", 0.9373, 0.7573, 0.9919], ["Ga", 0.2432, 0.5244, 0.9947], ["Ga", 0.4905, 0.271, 0.0111], ["Ga", 0.7802, 0.9858, 0.0029], ["Ga", 0.4765, 0.7887, 0.9959], ["Ga", 0.7624, 0.484, 0.0108], ["O", 0.3674, 0.8803, 0.5565], ["O", 0.7032, 0.6674, 0.9089], ["O", 0.7678, 0.051, 0.6195], ["O", 0.6656, 0.8946, 0.6484], ["Si", 0.2033, 0.2833, 0.8868], ["Zr", 0.1143, 0.1263, 0.94], ["O", 0.331, 0.5816, 0.8737], ["O", 0.9824, 0.3462, 0.6846], ["O", 0.3527, 0.548, 0.657], ["O", 0.9698, 0.896, 0.846], ["O", 0.4048, 0.4631, 0.4925], ["Zr", 0.4532, 0.9232, 0.6838], ["Zr", 0.4689, 0.6858, 0.7366], ["Si", 0.4924, 0.2619, 0.6684], ["O", 0.4392, 0.3481, 0.5559], ["O", 0.9025, 0.3209, 0.8234], ["O", 0.88, 0.8229, 0.6595], ["Si", 0.9706, 0.2463, 0.7932], ["Si", 0.6247, 0.6253, 0.9444], ["Si", 0.7188, 0.9336, 0.6042], ["O", 0.3267, 0.8139, 0.4833], ["O", 0.3668, 0.8677, 0.9713], ["O", 0.208, 0.7446, 0.9043], ["Si", 0.8733, 0.3125, 0.7094], ["Zr", 0.8135, 0.0766, 0.909], ["Si", 0.3444, 0.9149, 0.5117], ["O", 0.5557, 0.008, 0.8342], ["Zr", 0.7015, 0.5394, 0.7334], ["Si", 0.8399, 0.8656, 0.8458], ["O", 0.5596, 0.055, 0.7028], ["Zr", 0.8715, 0.8996, 0.5177], ["O", 0.5182, 0.256, 0.7146], ["Si", 0.5813, 0.6617, 0.5939], ["O", 0.9349, 0.6284, 0.5723], ["O", 0.0157, 0.9881, 0.4997], ["O", 0.2362, 0.2334, 0.9293], ["O", 0.4367, 0.3763, 0.8962], ["O", 0.6047, 0.7529, 0.8443], ["O", 0.0418, 0.6302, 0.8781], ["O", 0.6181, 0.9445, 0.5747], ["Si", 0.1744, 0.3887, 0.7777], ["O", 0.3742, 0.2174, 0.6556], ["Zr", 0.2972, 0.8862, 0.9103], ["Zr", 0.7131, 0.0979, 0.6704], ["O", 0.8341, 0.7321, 0.8481], ["O", 0.8812, 0.8901, 0.9867], ["O", 0.6512, 0.4507, 0.784], ["O", 0.7803, 0.9194, 0.8081], ["O", 0.5889, 0.2069, 0.6419], ["Si", 0.3903, 0.8366, 0.5999], ["O", 0.1988, 0.1273, 0.7366], ["O", 0.5648, 0.8309, 0.7225], ["O", 0.59, 0.6389, 0.5476], ["O", 0.0993, 0.7214, 0.6747], ["Zr", 0.6069, 0.0448, 0.5283], ["O", 0.3929, 0.6722, 0.7897], ["Si", 0.129, 0.065, 0.5043], ["O", 0.7131, 0.7665, 0.4974], ["O", 0.094, 0.9643, 0.7035], ["O", 0.7021, 0.686, 0.6102], ["O", 0.8192, 0.8641, 0.5819], ["Si", 0.2016, 0.0406, 0.7016], ["Si", 0.5349, 0.1427, 0.74], ["Zr", 0.5712, 0.3118, 0.5853], ["O", 0.2153, 0.994, 0.9482], ["O", 0.3132, 0.9697, 0.705], ["O", 0.9169, 0.2618, 0.7503], ["O", 0.4732, 0.3447, 0.8213], ["O", 0.1132, 0.4289, 0.7385], ["O", 0.2874, 0.3276, 0.7708], ["O", 0.3245, 0.4909, 0.9483], ["O", 0.0393, 0.696, 0.7874], ["O", 0.8359, 0.3772, 0.9848], ["O", 0.7051, 0.3849, 0.5694], ["O", 0.5297, 0.5417, 0.9307], ["O", 0.5571, 0.5455, 0.8401], ["Zr", 0.119, 0.297, 0.5606], ["Zr", 0.8312, 0.397, 0.5321], ["O", 0.1962, 0.1067, 0.6605], ["O", 0.4588, 0.9832, 0.4982], ["Si", 0.0243, 0.6129, 0.6789], ["O", 0.8594, 0.894, 0.4583], ["O", 0.2243, 0.7559, 0.8237], ["O", 0.1415, 0.5792, 0.962], ["O", 0.0029, 0.2752, 0.957], ["O", 0.2369, 0.9925, 0.5121], ["O", 0.965, 0.5207, 0.5032], ["O", 0.1042, 0.1969, 0.8769], ["Zr", 0.4361, 0.6673, 0.8473], ["O", 0.6126, 0.5857, 0.4735], ["O", 0.2783, 0.6548, 0.7284], ["Zr", 0.281, 0.1685, 0.7829], ["Si", 0.1021, 0.3972, 0.6931], ["O", 0.2884, 0.7708, 0.6189], ["Si", 0.4301, 0.2883, 0.8619], ["O", 0.6884, 0.5797, 0.9807], ["Zr", 0.1024, 0.7813, 0.859], ["O", 0.1951, 0.2663, 0.6098], ["O", 0.1409, 0.6436, 0.4712], ["O", 0.542, 0.5565, 0.6191], ["O", 0.1096, 0.1496, 0.5395], ["Si", 0.492, 0.0449, 0.8744], ["O", 0.5672, 0.7467, 0.9531], ["O", 0.4049, 0.7629, 0.6864], ["O", 0.9655, 0.1205, 0.8069], ["O", 0.5918, 0.1777, 0.5575], ["O", 0.8067, 0.2168, 0.6864], ["O", 0.8224, 0.6161, 0.7741], ["O", 0.1964, 0.0692, 0.8164], ["O", 0.1901, 0.5003, 0.8023], ["O", 0.1389, 0.1286, 0.4632], ["Si", 0.3551, 0.365, 0.5182], ["Zr", 0.2643, 0.6824, 0.6674], ["O", 0.44, 0.7924, 0.8888], ["O", 0.5651, 0.9827, 0.9079], ["O", 0.0976, 0.2903, 0.7958], ["O", 0.1102, 0.1268, 0.9972], ["Zr", 0.2077, 0.6477, 0.781], ["O", 0.4228, 0.9382, 0.6285], ["O", 0.5012, 0.386, 0.6513], ["O", 0.3689, 0.0041, 0.8789], ["O", 0.9747, 0.0617, 0.9093], ["O", 0.1567, 0.9304, 0.8773], ["Si", 0.9136, 0.6257, 0.5261], ["O", 0.8933, 0.7963, 0.741], ["Si", 0.8933, 0.3418, 0.945], ["O", 0.3389, 0.2556, 0.4915], ["O", 0.763, 0.0147, 0.5204], ["O", 0.6135, 0.1196, 0.4705], ["Si", 0.2415, 0.2276, 0.651], ["O", 0.7301, 0.6657, 0.6972], ["O", 0.6456, 0.1418, 0.7655], ["O", 0.6102, 0.6547, 0.7676], ["O", 0.4291, 0.1163, 0.7656], ["O", 0.6537, 0.3539, 0.8542], ["O", 0.772, 0.9126, 0.8845], ["O", 0.9634, 0.3447, 0.5581], ["Zr", 0.1921, 0.564, 0.9071], ["Zr", 0.9484, 0.9028, 0.7019], ["Zr", 0.8081, 0.3595, 0.8657], ["O", 0.825, 0.258, 0.9161], ["Zr", 0.8572, 0.7087, 0.6148], ["O", 0.1134, 0.5148, 0.6703], ["O", 0.8027, 0.9815, 0.7057], ["O", 0.7449, 0.0624, 0.9589], ["Zr", 0.703, 0.6343, 0.8211], ["Si", 0.582, 0.4211, 0.8228], ["O", 0.2005, 0.3174, 0.6823], ["O", 0.482, 0.3584, 0.9702], ["Si", 0.4787, 0.5168, 0.6583], ["O", 0.7927, 0.4158, 0.715], ["Zr", 0.8831, 0.6163, 0.8974], ["O", 0.7579, 0.1385, 0.8563], ["O", 0.1674, 0.4085, 0.8888], ["Zr", 0.7156, 0.8218, 0.6989], ["O", 0.932, 0.7461, 0.5109], ["O", 0.4955, 0.7568, 0.6009], ["O", 0.7933, 0.5246, 0.8537], ["O", 0.3011, 0.2604, 0.8535], ["Zr", 0.6943, 0.0582, 0.813], ["O", 0.9793, 0.6024, 0.7233], ["O", 0.785, 0.2992, 0.4922], ["O", 0.4939, 0.1781, 0.8742], ["O", 0.9232, 0.6018, 0.6503], ["Si", 0.4433, 0.4415, 0.9368], ["Zr", 0.6061, 0.8269, 0.8971], ["O", 0.9195, 0.6912, 0.9446], ["Si", 0.9348, 0.677, 0.7589], ["O", 0.8967, 0.4467, 0.9141], ["Zr", 0.0673, 0.0537, 0.8479], ["Si", 0.6683, 0.6449, 0.5097], ["O", 0.2307, 0.387, 0.535], ["O", 0.7828, 0.5779, 0.5227], ["O", 0.5306, 0.5528, 0.7017]]}, "structure_after_r2scan": {"lattice_angstrom": [[12.272, 0.0, 0.0], [0.0, 12.272, 0.0], [0.0, 0.0, 34.201]], "sites_fractional": [["Ga", 0.9842, 0.9779, 0.4406], ["Ga", 0.2465, 0.2265, 0.4492], ["Ga", 0.0408, 0.5406, 0.452], ["Ga", 0.2374, 0.7283, 0.4473], ["Ga", 0.5079, 0.0271, 0.4427], ["Ga", 0.7185, 0.2245, 0.4529], ["Ga", 0.4885, 0.5115, 0.4512], ["Ga", 0.7648, 0.7781, 0.4399], ["Sb", 0.1286, 0.3769, 0.4102], ["Sb", 0.3699, 0.1272, 0.3986], ["Sb", 0.1293, 0.869, 0.402], ["Sb", 0.3705, 0.6215, 0.4014], ["Sb", 0.6167, 0.3738, 0.4092], ["Sb", 0.8681, 0.1293, 0.4063], ["Sb", 0.6169, 0.8808, 0.401], ["Sb", 0.8786, 0.6227, 0.4051], ["Ga", 0.001, 0.2542, 0.3619], ["Ga", 0.2469, 0.996, 0.3572], ["Ga", 0.9979, 0.748, 0.3585], ["Ga", 0.2464, 0.4947, 0.3592], ["Ga", 0.5035, 0.2552, 0.3587], ["Ga", 0.7513, 0.003, 0.3586], ["Ga", 0.496, 0.7465, 0.3583], ["Ga", 0.7466, 0.4954, 0.3616], ["Sb", 0.125, 0.125, 0.314], ["Sb", 0.375, 0.375, 0.314], ["Sb", 0.125, 0.625, 0.314], ["Sb", 0.375, 0.875, 0.314], ["Sb", 0.625, 0.125, 0.314], ["Sb", 0.875, 0.375, 0.314], ["Sb", 0.625, 0.625, 0.314], ["Sb", 0.875, 0.875, 0.314], ["Ga", 0.0, 0.0, 0.2691], ["Ga", 0.25, 0.25, 0.2691], ["Ga", 0.0, 0.5, 0.2691], ["Ga", 0.25, 0.75, 0.2691], ["Ga", 0.5, 0.0, 0.2691], ["Ga", 0.75, 0.25, 0.2691], ["Ga", 0.5, 0.5, 0.2691], ["Ga", 0.75, 0.75, 0.2691], ["Sb", 0.125, 0.375, 0.2243], ["Sb", 0.375, 0.125, 0.2243], ["Sb", 0.125, 0.875, 0.2243], ["Sb", 0.375, 0.625, 0.2243], ["Sb", 0.625, 0.375, 0.2243], ["Sb", 0.875, 0.125, 0.2243], ["Sb", 0.625, 0.875, 0.2243], ["Sb", 0.875, 0.625, 0.2243], ["Ga", 0.0, 0.25, 0.1794], ["Ga", 0.25, 0.0, 0.1794], ["Ga", 0.0, 0.75, 0.1794], ["Ga", 0.25, 0.5, 0.1794], ["Ga", 0.5, 0.25, 0.1794], ["Ga", 0.75, 0.0, 0.1794], ["Ga", 0.5, 0.75, 0.1794], ["Ga", 0.75, 0.5, 0.1794], ["Sb", 0.125, 0.125, 0.1346], ["Sb", 0.375, 0.375, 0.1346], ["Sb", 0.125, 0.625, 0.1346], ["Sb", 0.375, 0.875, 0.1346], ["Sb", 0.625, 0.125, 0.1346], ["Sb", 0.875, 0.375, 0.1346], ["Sb", 0.625, 0.625, 0.1346], ["Sb", 0.875, 0.875, 0.1346], ["Ga", 0.0074, 0.9938, 0.0877], ["Ga", 0.2513, 0.2497, 0.0885], ["Ga", 0.0066, 0.4996, 0.09], ["Ga", 0.2466, 0.7506, 0.0868], ["Ga", 0.5006, 0.0026, 0.0884], ["Ga", 0.7543, 0.2438, 0.0933], ["Ga", 0.494, 0.5071, 0.0897], ["Ga", 0.7459, 0.7515, 0.0887], ["Sb", 0.1394, 0.3872, 0.0433], ["Sb", 0.3694, 0.117, 0.0401], ["Sb", 0.114, 0.8571, 0.0379], ["Sb", 0.3785, 0.6333, 0.0389], ["Sb", 0.6292, 0.3732, 0.0533], ["Sb", 0.8762, 0.1253, 0.048], ["Sb", 0.6252, 0.8825, 0.0416], ["Sb", 0.8793, 0.6251, 0.0471], ["Ga", 0.0208, 0.2395, 0.0105], ["Ga", 0.2655, 0.9615, 0.9976], ["Ga", 0.9369, 0.7573, 0.9898], ["Ga", 0.2443, 0.5217, 0.9922], ["Ga", 0.4921, 0.2714, 0.0099], ["Ga", 0.7811, 0.9849, 0.0009], ["Ga", 0.4792, 0.7873, 0.9945], ["Ga", 0.7618, 0.483, 0.01], ["O", 0.364, 0.8679, 0.553], ["O", 0.7077, 0.6639, 0.9075], ["O", 0.7644, 0.047, 0.6133], ["O", 0.663, 0.8938, 0.644], ["Si", 0.2044, 0.2817, 0.8848], ["Zr", 0.1151, 0.1255, 0.9389], ["O", 0.3314, 0.5829, 0.8684], ["O", 0.9858, 0.3451, 0.681], ["O", 0.358, 0.5442, 0.6516], ["O", 0.9738, 0.8927, 0.8444], ["O", 0.4062, 0.46, 0.491], ["Zr", 0.4662, 0.9123, 0.6789], ["Zr", 0.4739, 0.6803, 0.7344], ["Si", 0.4982, 0.2528, 0.667], ["O", 0.4416, 0.3394, 0.5535], ["O", 0.8959, 0.3197, 0.8175], ["O", 0.8783, 0.7939, 0.6491], ["Si", 0.9697, 0.2427, 0.7899], ["Si", 0.6264, 0.6235, 0.9426], ["Si", 0.7147, 0.9285, 0.5999], ["O", 0.332, 0.8006, 0.4797], ["O", 0.3704, 0.868, 0.9692], ["O", 0.2168, 0.7442, 0.9032], ["Si", 0.878, 0.3004, 0.705], ["Zr", 0.8164, 0.0739, 0.9073], ["Si", 0.3474, 0.9025, 0.5077], ["O", 0.5605, 0.0055, 0.8315], ["Zr", 0.6979, 0.5201, 0.7294], ["Si", 0.8443, 0.8602, 0.843], ["O", 0.5706, 0.0448, 0.7003], ["Zr", 0.8701, 0.8893, 0.5154], ["O", 0.5288, 0.2472, 0.7128], ["Si", 0.5898, 0.653, 0.5914], ["O", 0.858, 0.551, 0.5629], ["O", 0.0182, 0.9794, 0.4988], ["O", 0.2355, 0.2342, 0.9277], ["O", 0.4398, 0.3736, 0.8944], ["O", 0.6131, 0.7452, 0.8418], ["O", 0.0451, 0.6289, 0.8767], ["O", 0.6162, 0.9314, 0.5694], ["Si", 0.176, 0.3828, 0.7747], ["O", 0.3778, 0.2086, 0.6569], ["Zr", 0.3042, 0.8872, 0.9099], ["Zr", 0.725, 0.0792, 0.6674], ["O", 0.8397, 0.7267, 0.8447], ["O", 0.8722, 0.8848, 0.9806], ["O", 0.6475, 0.4334, 0.7792], ["O", 0.7867, 0.9126, 0.8046], ["O", 0.5904, 0.1957, 0.6395], ["Si", 0.3905, 0.8223, 0.5959], ["O", 0.2059, 0.1109, 0.7339], ["O", 0.5781, 0.8148, 0.7151], ["O", 0.6158, 0.6311, 0.5458], ["O", 0.0924, 0.7216, 0.6745], ["Zr", 0.6081, 0.0346, 0.5236], ["O", 0.3952, 0.6808, 0.7877], ["Si", 0.1324, 0.0547, 0.503], ["O", 0.7172, 0.7736, 0.4948], ["O", 0.1044, 0.9486, 0.6971], ["O", 0.7038, 0.6913, 0.6114], ["O", 0.8168, 0.8612, 0.5781], ["Si", 0.2091, 0.0295, 0.6971], ["Si", 0.5447, 0.1321, 0.7371], ["Zr", 0.5712, 0.2947, 0.584], ["O", 0.2197, 0.9954, 0.9468], ["O", 0.3247, 0.9648, 0.6984], ["O", 0.9237, 0.251, 0.7457], ["O", 0.4726, 0.3385, 0.8192], ["O", 0.117, 0.4299, 0.7355], ["O", 0.2857, 0.316, 0.7664], ["O", 0.3273, 0.4935, 0.9448], ["O", 0.0426, 0.6644, 0.7684], ["O", 0.8335, 0.3787, 0.9815], ["O", 0.7077, 0.365, 0.572], ["O", 0.5322, 0.541, 0.9266], ["O", 0.5615, 0.5388, 0.8351], ["Zr", 0.1298, 0.2832, 0.5588], ["Zr", 0.8375, 0.3803, 0.5374], ["O", 0.1965, 0.1035, 0.6578], ["O", 0.4605, 0.9725, 0.4949], ["Si", 0.0235, 0.6082, 0.668], ["O", 0.878, 0.871, 0.4572], ["O", 0.1996, 0.7541, 0.8178], ["O", 0.1427, 0.5746, 0.9587], ["O", 0.0035, 0.2746, 0.9552], ["O", 0.2403, 0.9798, 0.506], ["O", 0.9675, 0.5078, 0.5003], ["O", 0.1058, 0.1957, 0.8744], ["Zr", 0.4441, 0.6629, 0.8442], ["O", 0.5794, 0.6215, 0.4688], ["O", 0.2858, 0.6418, 0.7255], ["Zr", 0.2882, 0.1579, 0.7794], ["Si", 0.1049, 0.3967, 0.6901], ["O", 0.2881, 0.7599, 0.6166], ["Si", 0.4316, 0.2845, 0.8606], ["O", 0.6844, 0.5774, 0.9798], ["Zr", 0.1048, 0.7828, 0.8614], ["O", 0.2117, 0.2631, 0.6074], ["O", 0.1312, 0.6456, 0.4683], ["O", 0.5527, 0.5466, 0.6166], ["O", 0.1231, 0.1319, 0.5408], ["Si", 0.4973, 0.0416, 0.8719], ["O", 0.5686, 0.7452, 0.9503], ["O", 0.4063, 0.7558, 0.6839], ["O", 0.9669, 0.1189, 0.8058], ["O", 0.5921, 0.1634, 0.5546], ["O", 0.8185, 0.2017, 0.6813], ["O", 0.8232, 0.5989, 0.7678], ["O", 0.199, 0.0667, 0.8139], ["O", 0.199, 0.4924, 0.7996], ["O", 0.137, 0.1273, 0.4636], ["Si", 0.3593, 0.3587, 0.5157], ["Zr", 0.2677, 0.6732, 0.6657], ["O", 0.446, 0.7903, 0.8847], ["O", 0.5706, 0.9793, 0.9051], ["O", 0.0943, 0.2908, 0.7929], ["O", 0.1063, 0.1233, 0.9953], ["Zr", 0.2062, 0.6397, 0.7772], ["O", 0.4287, 0.922, 0.6241], ["O", 0.5023, 0.3766, 0.6493], ["O", 0.3741, 0.0009, 0.8762], ["O", 0.9776, 0.0594, 0.9069], ["O", 0.1622, 0.932, 0.8768], ["Si", 0.89, 0.599, 0.5196], ["O", 0.8891, 0.7761, 0.7299], ["Si", 0.8936, 0.3401, 0.9429], ["O", 0.3453, 0.2494, 0.4888], ["O", 0.7672, 0.0057, 0.5156], ["O", 0.6142, 0.115, 0.4679], ["Si", 0.2468, 0.223, 0.6498], ["O", 0.73, 0.6428, 0.6925], ["O", 0.655, 0.1319, 0.7628], ["O", 0.6126, 0.6414, 0.7643], ["O", 0.4371, 0.1058, 0.762], ["O", 0.6548, 0.3482, 0.8515], ["O", 0.7758, 0.9097, 0.8807], ["O", 0.9731, 0.3226, 0.5591], ["Zr", 0.196, 0.5613, 0.9046], ["Zr", 0.9674, 0.8687, 0.6895], ["Zr", 0.809, 0.3524, 0.8627], ["O", 0.8272, 0.255, 0.9136], ["Zr", 0.8588, 0.6977, 0.597], ["O", 0.1204, 0.5139, 0.6666], ["O", 0.823, 0.959, 0.6943], ["O", 0.7469, 0.0631, 0.9567], ["Zr", 0.7096, 0.6277, 0.8173], ["Si", 0.5828, 0.4127, 0.8195], ["O", 0.2026, 0.3152, 0.6798], ["O", 0.4824, 0.3619, 0.9693], ["Si", 0.4832, 0.5084, 0.6547], ["O", 0.7901, 0.3975, 0.7106], ["Zr", 0.8853, 0.6114, 0.8956], ["O", 0.7616, 0.1366, 0.8541], ["O", 0.1692, 0.4072, 0.8855], ["Zr", 0.7296, 0.7986, 0.6894], ["O", 0.9233, 0.7242, 0.5298], ["O", 0.4925, 0.7383, 0.5946], ["O", 0.7937, 0.5191, 0.8504], ["O", 0.3031, 0.2566, 0.8523], ["Zr", 0.7023, 0.052, 0.8113], ["O", 0.9495, 0.5826, 0.7061], ["O", 0.786, 0.2915, 0.4948], ["O", 0.4971, 0.1748, 0.8723], ["O", 0.9594, 0.6049, 0.6278], ["Si", 0.4458, 0.4414, 0.9347], ["Zr", 0.6099, 0.8223, 0.8948], ["O", 0.9218, 0.6868, 0.9423], ["Si", 0.9285, 0.6536, 0.7457], ["O", 0.8984, 0.4424, 0.9107], ["Zr", 0.0706, 0.0523, 0.8463], ["Si", 0.6635, 0.6514, 0.5021], ["O", 0.2333, 0.3787, 0.5316], ["O", 0.7731, 0.5728, 0.4974], ["O", 0.5297, 0.5434, 0.6986]]}, "definitions": "The barrier for holes is the channel's valence edge less the insulator's, and that for electrons is the insulator's conduction edge less the channel's. By our own rule, the glass's valence edge passes over one filled level for every 20 anions, which in oxides usually puts it 0.2 to 0.7 eV under the highest, and with nitrogen can put it further. Its conduction edge passes over up to as many empty levels that are spread over fewer than ten atoms.", "run_times": ["r²SCAN and HSE06 on the channel's crystal in our DFT code (8 atoms): 64 s on 16 vCPUs (AMD EPYC).", "melt, quench and vibrations of the glass with PET-MAD, 6 runs (108 atoms): 3,154 to 3,234 s each on 4 vCPUs (AMD EPYC).", "r²SCAN relaxation of the glass in our DFT code, 6 runs (108 atoms): 109 to 678 s each on 16 vCPUs (AMD EPYC, Intel Xeon).", "levels of the glass in our DFT code, once with HSE06 and twice with dielectric-dependent PBE0, 6 runs (108 atoms): 219 to 726 s each on 16 vCPUs (AMD EPYC, Intel Xeon).", "melt and quench of the insulator on the channel with PET-MAD, 10 runs (262 atoms): 1,162 to 1,742 s each on 16 vCPUs (AMD EPYC).", "r²SCAN relaxation of the stack in our DFT code, 10 runs (262 atoms): 346 to 1,189 s each on 16 vCPUs (AMD EPYC, Intel Xeon)."]}